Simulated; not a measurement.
{"formula": "IrTeSe2", "space_group": "P1", "property": "Bader charges", "method": {"name": "r²SCAN, with Bader's analysis of the density", "program": "our DFT code", "known_error": "In our tests on over 100 crystals, our DFT code's and VASP's mean charges of an element differed by 0.01 e in the median, and by about 0.3 e at most, in perchlorates, where our DFT code's match a calculation with all the electrons."}, "notes": ["Sites are numbered by element in the order of the structure's list, and are given only where an element's atoms differ by 0.05 e or more.", "A Bader charge is not an oxidation state: in a salt it's usually smaller, and in an alloy it also counts how the atoms share the space.", "Our own script averages the atoms' charges, and gives any maximum of the density on a bond between two like atoms of a non-metal or metalloid to those atoms.", "Electrons between the atoms, as in an electride, count as an atom's unless the density has a maximum there.", "The values leave out spin–orbit coupling."], "caution": "The crystal's structure or ground state is in some doubt; see the notes after the results.", "structure": {"cell": {"a": 5.146, "b": 6.098, "c": 6.899, "alpha": 64.54, "beta": 88.78, "gamma": 86.93}, "sites": [["Ir", "1a", 0, 0, 0], ["Ir", "1a", 0.0046, 0.697, 0.6147], ["Te", "1a", 0.209, 0.3821, 0.9899], ["Te", "1a", 0.3125, 0.7039, 0.3072], ["Se", "1a", 0.1864, 0.0512, 0.6414], ["Se", "1a", 0.7151, 0.9758, 0.3075], ["Se", "1a", 0.7959, 0.6522, 0.9706], ["Se", "1a", 0.815, 0.3167, 0.6372]], "relaxed_in": "r²SCAN", "starting_structure": "a calculated one from the Alexandria database"}, "values": {"mean_charges_e": {"Ir": -0.01, "Te": 0.36, "Se": -0.18}, "charges_of_unlike_sites_e": {"Se1": -0.09, "Se2": -0.23, "Se3": -0.26, "Se4": -0.12}, "mean_basin_volumes_Å3": {"Ir": 19.7, "Te": 27.9, "Se": 25.0}}, "ground_state": {"method": "r²SCAN", "program": "our DFT code", "energy_above_hull_meV_per_atom": 90, "magnetic_order": "none"}, "notes_on_the_results": {"notes": ["The remaining notes are on the crystal's structure and ground state.", "The ground state's bands, in r²SCAN, touch or overlap only slightly, and that functional can close a real gap."]}, "run_times": {"this_property": ["Our DFT code, r²SCAN single point with Bader charges (8 atoms, 480 k-points): 47 s on 16 vCPUs (AMD EPYC)."]}}